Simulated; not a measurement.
{"formula": "TiTeSe", "space_group": "C2/m", "property": "band gap", "method": {"name": "HSE06, without phonons or spin–orbit coupling, but for the values that name the coupling", "program": "dft", "known_error": "In our tests HSE06 closed several narrow gaps, of up to 0.3 eV, and an optical one of 0.75 eV. A zero can also be false where the real crystal has a lower symmetry."}, "notes": ["The calculation keeps the crystal's symmetry, so it could miss a gap that needs orbitals or charges to order, or atoms to pair."], "values": {"band_gap_eV": 0.0, "band_gap_with_spin_orbit_eV": 0.0}, "structure": {"cell": {"a": 14.192, "b": 3.644, "c": 6.364, "beta": 115.11}, "sites": [["Ti", "4i", 0.2501, 0, 0.2351], ["Te", "4i", 0.3849, 0, 0.7065], ["Se", "4i", 0.1342, 0, 0.803]], "relaxed_in": "r²SCAN+rVV10", "starting_structure": "a calculated one from the Alexandria database"}, "ground_state": {"method": "r²SCAN+rVV10", "program": "dft", "energy_above_hull_meV_per_atom": 0, "band_gap_eV": 0.0, "band_gap_with_spin_orbit_eV": 0.0, "magnetic_order": "none"}, "notes_on_the_results": {"notes": ["The valence and conduction bands overlap, by at least 0.59 eV.", "When HSE06 is made self-consistent with spin–orbit coupling, any gap is still under 0.05 eV."]}, "run_times": {"this_property": ["HSE06 single point with band energies (6 atoms, 135 k-points, bands at 11 k-points): 27 s on 16 vCPUs (AMD EPYC).", "HSE06 single point (6 atoms, 135 k-points): 22 s on 16 vCPUs (Intel Xeon).", "HSE06+SOC single point with band energies (6 atoms, 135 k-points, bands at 3 k-points): 3.6 min on 16 vCPUs (AMD EPYC).", "Together these used 71 vCPU-minutes."]}}